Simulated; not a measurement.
{"material": "amorphous SiO₂/largely crystalline HfO₂ with an oxide layer of 75% Li and 25% Ba", "family": "dipole layers between amorphous silica and largely crystalline hafnia", "design": {"dopant": "Li", "codopant": "Ba", "share": 25}, "added_cations_1e14_per_cm2": {"Ba": 1.81, "Li": 5.44}, "method": "Learned potentials made this structure. NEP89 quenched the two films, and PET-MAD relaxed them, and then, with every mass set to 25 u, melted the middle of the stack at 5000 K, held it at 3200 K for 4.5 ps, cooled it to 1400 K in 9 ps and then to 100 K, and relaxed it. r²SCAN at 500 eV (PAW, Γ point, dipole correction) then relaxed it for up to 12 steps, towards 0.12 eV/Å. Atoms tagged 0 stayed where the potentials put them, and those tagged 2 moved as one body. The undoped stacks' and crystalline oxides' values were calculated beforehand in the DFT code, with the same PAW files. A threshold shift is the vacuum step of a blank, which is the same stack with a layer of HfO₂, less this stack's.", "check_against_measurements": "This method missed its check: for six elements, differences between mean shifts were 0.32 V off, where 0.25 was allowed and predicting no change gives 0.44. That supports a large change's direction, and not its size. The other quantities are unchecked. No measured shift was compared for Ba. No measured shift was compared for Li.", "limits": "There is no silicon channel, gate metal or fixed charge, and the layer was put at the interface by hand. The potentials have no explicit long-range electrostatics. PET-MAD's energies favour large dipoles more than r²SCAN's do, so it probably exaggerates differences between layers. The slab's free faces can set its gap. The melt's height is fixed by an assumed volume for each oxide, which the added thickness mostly repeats.", "note": "This is one small glass. Its step scatters from glass to glass by 0.6 to 1.2 V, depending on the layer, so only the mean of many is a prediction. A state's shares are as the DFT code divides it among the atoms, and another division would give other shares.", "zero_of_the_shifts": "The blank only adds HfO₂ to HfO₂, which should shift nothing, yet its vacuum step lies 0.26 ± 0.05 V from that of the stack with no layer, for an unknown cause. So the zero of these shifts is unsure by about that much, and those from the blank were mostly more negative than the measured ones.", "threshold_shift_of_all_cells_V": {"mean": -1.077, "standard_error": 0.077, "cells": 126, "mean_from_the_stack_with_no_layer": -0.805}, "r2SCAN": {"vacuum_step_hafnia_less_silica_eV": -0.074, "slab_gap_eV": 4.035, "highest_filled_state_shares": {"O": 0.93, "Si": 0.0, "Hf": 0.04, "Ba": 0.0, "Li": 0.02}, "lowest_empty_state_shares": {"O": 0.73, "Si": 0.22, "Hf": 0.01, "Ba": 0.01, "Li": 0.03}, "threshold_shift_V": -1.221, "largest_force_left_eV_per_angstrom": 0.066, "dopants": {"Ba": {"effective_coordination_number": 5.27, "oxygen_bond_angstrom": 2.677, "share_of_its_oxygens_on_Si": 0.5, "share_of_its_oxygens_on_Hf": 0.58}, "Li": {"effective_coordination_number": 3.26, "oxygen_bond_angstrom": 1.959, "share_of_its_oxygens_on_Si": 0.62, "share_of_its_oxygens_on_Hf": 0.52}}, "Si_O_Si_bridges": 43, "oxygens_on_one_Si": 10, "O_O_bonds": 0}, "structure_from_the_learned_potentials": {"cell_angstrom": [10.5, 10.5, 28.0], "elements": "O O Si O O O O Si O O O Si O O O Si O Si Si O O O O O O O Si O Si Si O O O Si O O Si O Si O Si O O O O Si O O Si O Si O O O O Si O O Si O O Si Si O O Si Si O Si Si O O O O Hf O O O O O O O O O Hf Hf O Hf Hf O O Hf O Hf O O O Hf O Hf Hf O O O O O O Hf Hf O O O Hf Hf O O Hf O Hf O O Hf O O O Hf O O O O Hf Hf O Hf O O O Hf O O O O Hf Hf Ba Li Ba Li Li Li O O O O O Li Li", "tags": "1000100110000110010010110010011010101111100110011111001110000100111100112212111222122212111221121121212122212211121212112222122111122211211121211111111111111", "positions_angstrom": [[6.468, 9.111, 10.024], [10.329, 9.98, 5.544], [3.38, 1.358, 6.248], [6.757, 5.049, 8.441], [0.804, 9.417, 10.035], [6.169, 8.656, 5.744], [4.841, 9.188, 7.927], [3.587, 9.477, 11.959], [0.062, 9.457, 12.509], [3.032, 5.545, 5.319], [8.821, 7.913, 5.62], [7.364, 7.682, 6.288], [7.902, 3.769, 6.472], [8.323, 7.284, 10.323], [3.308, 1.913, 10.427], [0.332, 0.782, 6.363], [10.494, 8.426, 7.653], [4.336, 2.068, 9.156], [10.331, 9.633, 8.742], [9.469, 2.91, 8.469], [8.514, 6.296, 12.79], [4.723, 3.605, 9.069], [4.76, 6.04, 10.027], [5.511, 0.937, 9.296], [10.488, 4.592, 6.764], [1.016, 7.548, 5.354], [10.069, 3.736, 9.78], [3.54, 8.05, 5.982], [9.413, 3.357, 6.908], [9.472, 10.217, 13.445], [10.124, 4.01, 13.144], [0.295, 0.471, 7.966], [10.454, 2.598, 10.926], [10.304, 8.426, 6.022], [4.84, 9.001, 12.868], [1.853, 0.997, 5.927], [0.79, 8.547, 11.445], [6.162, 7.959, 15.014], [3.797, 1.914, 12.038], [3.202, 1.794, 18.234], [9.62, 2.678, 12.426], [9.912, 2.078, 6.04], [6.963, 6.157, 5.984], [6.356, 4.151, 11.018], [0.921, 4.518, 9.252], [3.625, 4.202, 6.086], [1.872, 6.428, 7.485], [2.348, 8.412, 11.932], [7.766, 8.414, 9.356], [3.984, 9.6, 10.396], [5.666, 4.822, 9.664], [9.976, 1.334, 13.325], [3.558, 1.579, 7.854], [3.666, 2.724, 5.396], [5.453, 1.82, 12.07], [5.189, 9.834, 9.355], [3.149, 0.458, 12.477], [4.324, 0.111, 5.78], [2.386, 6.914, 6.001], [5.187, 4.408, 6.453], [7.48, 7.823, 7.887], [9.162, 6.336, 11.345], [4.714, 9.126, 6.325], [2.556, 3.998, 7.309], [9.239, 4.893, 10.533], [4.938, 7.696, 13.964], [6.591, 3.058, 12.221], [3.17, 3.172, 12.719], [6.7, 4.818, 6.83], [1.29, 4.928, 7.721], [8.028, 9.734, 13.085], [8.813, 9.665, 9.242], [6.377, 5.68, 22.616], [1.127, 8.434, 20.856], [2.384, 3.241, 17.141], [1.118, 5.707, 20.664], [1.594, 5.393, 14.571], [9.852, 10.008, 15.002], [9.73, 3.179, 15.536], [4.63, 8.436, 20.844], [4.629, 0.461, 20.659], [6.377, 0.43, 22.612], [8.446, 5.07, 16.652], [2.874, 5.682, 22.61], [9.879, 9.554, 21.153], [8.125, 1.717, 22.249], [2.786, 4.817, 18.981], [8.126, 6.966, 22.246], [1.338, 0.39, 18.581], [1.89, 2.305, 15.495], [0.96, 4.785, 16.946], [4.627, 1.719, 22.243], [4.625, 3.185, 20.854], [4.75, 0.495, 18.508], [6.363, 4.455, 18.906], [9.876, 8.119, 22.681], [3.479, 7.68, 14.692], [8.02, 0.179, 18.437], [6.374, 8.121, 22.668], [4.724, 5.594, 18.462], [4.626, 6.971, 22.238], [9.762, 7.13, 15.31], [6.374, 2.871, 22.677], [8.038, 9.055, 17.082], [1.122, 3.182, 20.853], [9.874, 5.677, 22.616], [8.132, 8.431, 20.856], [10.04, 8.485, 16.708], [9.872, 4.301, 21.146], [9.873, 2.869, 22.674], [4.242, 7.17, 17.297], [9.832, 4.584, 19.065], [8.092, 5.732, 18.457], [2.873, 4.302, 21.146], [0.901, 10.104, 16.829], [2.88, 8.121, 22.667], [2.731, 6.409, 15.976], [9.88, 0.429, 22.625], [0.027, 1.368, 15.845], [1.429, 7.354, 17.181], [2.874, 2.87, 22.673], [2.88, 9.554, 21.142], [8.132, 0.455, 20.668], [4.628, 5.706, 20.661], [9.947, 9.965, 19.011], [1.125, 1.718, 22.245], [2.881, 0.43, 22.61], [6.447, 1.53, 18.291], [4.946, 10.055, 16.798], [6.295, 9.553, 19.016], [10.114, 5.088, 14.989], [6.376, 4.302, 21.148], [8.123, 3.178, 20.853], [1.123, 6.968, 22.245], [8.821, 1.25, 16.988], [5.116, 6.374, 13.127], [8.124, 5.705, 20.664], [0.822, 5.938, 18.592], [3.882, 4.682, 16.663], [2.951, 9.804, 19.069], [1.122, 0.459, 20.664], [9.657, 7.115, 18.327], [6.383, 9.554, 21.142], [5.995, 8.421, 17.008], [3.054, 5.635, 11.803], [2.013, 3.494, 14.067], [6.956, 2.988, 16.109], [8.1, 7.816, 14.025], [1.434, 1.309, 10.494], [9.854, 3.499, 17.503], [6.466, 6.889, 18.304], [0.202, 7.038, 11.317], [6.555, 3.714, 13.653], [8.082, 2.423, 11.959], [0.681, 2.152, 17.792], [6.48, 10.085, 12.316], [6.712, 5.518, 13.02]]}, "structure_after_r2SCAN": {"cell_angstrom": [10.5, 10.5, 28.0], "elements": "O O Si O O O O Si O O O Si O O O Si O Si Si O O O O O O O Si O Si Si O O O Si O O Si O Si O Si O O O O Si O O Si O Si O O O O Si O O Si O O Si Si O O Si Si O Si Si O O O O Hf O O O O O O O O O Hf Hf O Hf Hf O O Hf O Hf O O O Hf O Hf Hf O O O O O O Hf Hf O O O Hf Hf O O Hf O Hf O O Hf O O O Hf O O O O Hf Hf O Hf O O O Hf O O O O Hf Hf Ba Li Ba Li Li Li O O O O O Li Li", "tags": "1000100110000110010010110010011010101111100110011111001110000100111100112212111222122212111221121121212122212211121212112222122111122211211121211111111111111", "positions_angstrom": [[6.44, 9.115, 10.015], [10.329, 9.98, 5.544], [3.38, 1.358, 6.248], [6.757, 5.049, 8.441], [0.788, 9.493, 10.049], [6.169, 8.656, 5.744], [4.841, 9.188, 7.927], [3.52, 9.585, 11.939], [0.064, 9.436, 12.573], [3.032, 5.545, 5.319], [8.821, 7.913, 5.62], [7.364, 7.682, 6.288], [7.902, 3.769, 6.472], [8.225, 7.263, 10.395], [3.206, 1.942, 10.356], [0.332, 0.782, 6.363], [10.494, 8.426, 7.653], [4.317, 2.082, 9.163], [10.331, 9.633, 8.742], [9.469, 2.91, 8.469], [8.66, 6.173, 12.817], [4.723, 3.605, 9.069], [4.641, 6.106, 9.83], [5.502, 0.954, 9.292], [10.488, 4.592, 6.764], [1.016, 7.548, 5.354], [10.077, 3.732, 9.754], [3.54, 8.05, 5.982], [9.413, 3.357, 6.908], [9.318, 10.177, 13.319], [10.123, 3.935, 12.936], [0.295, 0.471, 7.966], [10.395, 2.518, 10.817], [10.304, 8.426, 6.022], [4.763, 9.119, 12.848], [1.853, 0.997, 5.927], [0.766, 8.592, 11.448], [6.037, 7.987, 14.921], [3.648, 2.026, 11.978], [2.883, 1.89, 17.958], [9.506, 2.637, 12.27], [9.912, 2.078, 6.04], [6.963, 6.157, 5.984], [6.293, 4.325, 10.99], [0.938, 4.5, 9.243], [3.625, 4.202, 6.086], [1.872, 6.428, 7.485], [2.324, 8.478, 11.888], [7.744, 8.389, 9.375], [3.954, 9.672, 10.378], [5.597, 4.895, 9.605], [9.777, 1.296, 13.172], [3.558, 1.579, 7.854], [3.666, 2.724, 5.396], [5.299, 2.001, 11.963], [5.166, 9.859, 9.345], [3.053, 0.553, 12.433], [4.324, 0.111, 5.78], [2.386, 6.914, 6.001], [5.187, 4.408, 6.453], [7.48, 7.823, 7.887], [9.192, 6.323, 11.312], [4.714, 9.126, 6.325], [2.556, 3.998, 7.309], [9.247, 4.919, 10.455], [4.916, 7.71, 13.791], [6.502, 3.144, 12.113], [2.974, 3.274, 12.629], [6.7, 4.818, 6.83], [1.29, 4.928, 7.721], [7.97, 9.582, 12.797], [8.814, 9.62, 9.255], [6.066, 5.782, 22.37], [0.816, 8.536, 20.61], [2.062, 3.352, 16.875], [0.807, 5.808, 20.418], [1.246, 5.594, 14.292], [9.462, 10.106, 14.91], [9.403, 3.34, 15.286], [4.32, 8.538, 20.598], [4.318, 0.563, 20.413], [6.066, 0.532, 22.366], [8.137, 5.252, 16.407], [2.563, 5.783, 22.364], [9.568, 9.656, 20.907], [7.814, 1.819, 22.003], [2.483, 4.912, 18.737], [7.814, 7.068, 22.0], [1.055, 0.552, 18.344], [1.55, 2.438, 15.232], [0.715, 4.95, 16.684], [4.316, 1.821, 21.997], [4.314, 3.286, 20.608], [4.411, 0.58, 18.263], [6.069, 4.548, 18.632], [9.565, 8.221, 22.435], [3.416, 7.425, 14.343], [7.709, 0.299, 18.215], [6.063, 8.223, 22.422], [4.43, 5.687, 18.239], [4.315, 7.073, 21.992], [9.486, 7.295, 15.182], [6.063, 2.973, 22.431], [7.737, 9.175, 16.916], [0.811, 3.284, 20.607], [9.563, 5.779, 22.37], [7.822, 8.533, 20.61], [9.775, 8.642, 16.593], [9.561, 4.403, 20.9], [9.562, 2.971, 22.428], [3.961, 7.242, 17.053], [9.531, 4.7, 18.806], [7.809, 5.872, 18.228], [2.562, 4.404, 20.9], [0.646, 10.264, 16.599], [2.569, 8.222, 22.421], [2.428, 6.46, 15.769], [9.569, 0.53, 22.379], [-0.312, 1.519, 15.637], [1.168, 7.49, 16.988], [2.563, 2.972, 22.427], [2.568, 9.655, 20.896], [7.821, 0.557, 20.422], [4.317, 5.808, 20.415], [9.658, 10.064, 18.742], [0.814, 1.819, 21.999], [2.57, 0.531, 22.364], [6.108, 1.612, 18.07], [4.593, 10.104, 16.57], [5.967, 9.652, 18.779], [9.771, 5.272, 14.672], [6.066, 4.404, 20.902], [7.812, 3.279, 20.607], [0.812, 7.07, 21.999], [8.506, 1.408, 16.801], [5.316, 6.572, 12.782], [7.813, 5.807, 20.418], [0.532, 6.056, 18.361], [3.569, 4.77, 16.402], [2.631, 9.911, 18.828], [0.811, 0.561, 20.418], [9.368, 7.239, 18.152], [6.072, 9.656, 20.896], [5.702, 8.52, 16.878], [3.083, 5.749, 11.825], [1.511, 3.595, 13.733], [6.64, 3.142, 16.006], [7.934, 7.884, 14.078], [1.371, 1.261, 10.275], [9.561, 3.688, 17.222], [6.152, 6.998, 18.171], [0.18, 7.092, 11.224], [6.531, 3.813, 13.536], [7.963, 2.474, 11.772], [0.361, 2.311, 17.546], [6.436, 9.743, 12.008], [6.757, 5.548, 12.817]]}, "run_times": ["melt and quench of 2 cells with the learned potential PET-MAD, 64 runs (157 atoms): 1,957 to 4,808 s each on 4 vCPUs (AMD EPYC, Intel Xeon).", "r²SCAN relaxation, 126 runs (157 atoms): 85 to 944 s each on 16 vCPUs (AMD EPYC, Intel Xeon).", "HSE06 single point, 4 runs (157 atoms): 383 to 562 s each on 16 vCPUs (AMD EPYC)."]}